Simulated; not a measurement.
{"formula": "Zr2ON2", "space_group": "Cm", "property": "effective masses", "method": {"name": "r²SCAN without spin–orbit coupling or phonons, as the bare bands' conductivity masses, averaged over each edge's carriers at 300 K", "program": "The DFT code and BoltzTraP2 26.3.1", "known_error": "In our tests against HSE06 with spin–orbit coupling, r²SCAN's mean masses were 8% off for the electrons of 12 semiconductors and 13% off for the holes of nine, which were mostly too light."}, "notes": ["A carrier's mass is the harmonic mean over directions.", "The distance to the next band is the least at one k-point, among the states within 0.1 eV of the edge.", "Coordinates of k are in the reciprocal axes of the conventional cell.", "The remaining notes are on the crystal's structure and ground state.", "The gap in r²SCAN is typically 20 to 30% too narrow, by our tests."], "values": {"electron_mass_mₑ": 1.5, "electron_masses_by_direction_mₑ": {"at 14° from the normal to the bc plane": 0.8, "at 14° from c": 1.9, "along b": 4.2}, "electron_density_of_states_mass_mₑ": 1.8, "effective_density_of_conduction_states_at_300_K_per_cm3": 6.1e+19, "conduction_bottom_at": "zone-boundary point k = (1, 0, 0)", "distance_to_the_next_conduction_band_eV": 0.46, "hole_mass_mₑ": 1.7, "hole_masses_by_direction_mₑ": {"at 5° from [10−1]": 0.99, "along b": 1.9, "at 9° from [101]": 5.5}, "hole_density_of_states_mass_mₑ": 2.0, "effective_density_of_valence_states_at_300_K_per_cm3": 6.9e+19, "valence_top_at": "zone-boundary point k = (0, 0, 0.5)", "distance_to_the_next_valence_band_eV": 0.04}, "structure": {"cell": {"a": 13.577, "b": 3.317, "c": 12.714, "beta": 122.11}, "sites": [["Zr", "2a", 0, 0, 0], ["Zr", "2a", 0.0042, 0, 0.5149], ["Zr", "2a", 0.2379, 0, 0.2561], ["Zr", "2a", 0.2584, 0, 0.7978], ["Zr", "2a", 0.4944, 0, 0.7428], ["Zr", "2a", 0.5105, 0, 0.2874], ["Zr", "2a", 0.7401, 0, 0.5386], ["Zr", "2a", 0.7506, 0, 0.0359], ["O", "2a", 0.0219, 0, 0.1835], ["O", "2a", 0.1311, 0, 0.8794], ["O", "2a", 0.2993, 0, 0.6575], ["O", "2a", 0.7224, 0, 0.3628], ["N", "2a", 0.107, 0, 0.4318], ["N", "2a", 0.3291, 0, 0.1483], ["N", "2a", 0.4193, 0, 0.3919], ["N", "2a", 0.4541, 0, 0.8825], ["N", "2a", 0.6262, 0, 0.6589], ["N", "2a", 0.6481, 0, 0.1181], ["N", "2a", 0.8193, 0, 0.9205], ["N", "2a", 0.9265, 0, 0.6248]], "relaxed_in": "r²SCAN", "starting_structure": "a calculated one from the Alexandria database"}, "ground_state": {"method": "r²SCAN", "program": "dft", "energy_above_hull_meV_per_atom": 71, "magnetic_order": "none"}, "notes_on_the_results": {"notes": ["The remaining notes are on the crystal's structure and ground state.", "The crystal lies 71 meV per atom above another structure of this formula, one from the Materials Project in space group P1."]}, "run_times": {"this_property": ["r²SCAN single point with band energies, 5 runs (20 atoms, 48 k-points): from 23 s (bands at 64 k-points) to 62 s (bands at 320 k-points) on 16 vCPUs (Intel Xeon), summing to 4.0 min.", "BoltzTraP2, band interpolation and Boltzmann transport (20 atoms, 5 bands, 563 irreducible k-points): 6 s on 4 vCPUs (AMD EPYC).", "Together these used 64 vCPU-minutes."]}}